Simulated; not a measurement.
{"formula": "LaAuO", "space_group": "P4/nmm", "property": "point defect", "of": {"defect": "Cl on O's site"}, "method": {"name": "DD-RSH-CAM supercell at one k-point, with the atoms held where r²SCAN left them after a search in PBEsol, and corrected for its size", "program": "VASP 6.6.1, with our DFT code for the band gap and the permittivities, and pydefect 0.10.1 for the correction", "known_error": "Seventeen donors' levels were 0.19 eV from measured ones on average, but the six deeper than 0.1 eV were 0.4 off and the worst 1.7."}, "notes": ["Charges from +1 to −1 were calculated, in a supercell of 48 atoms whose images lie 11.1 Å apart. There, at one mean-value k-point, away from Γ, VASP relaxed ten defect structures with PBEsol, and then, with r²SCAN, the best at each charge that the defect held. A relaxation stops, often at its first step in the second functional, once it is predicted to gain under 4 meV more in the first or 8 meV in the second, and that gain is counted. One that runs out of steps may have up to 50 meV left. The size correction (after Kumagai and Oba) uses a static permittivity of 19 to 27 by axis.", "Only the nearest neighbours are listed, so longer bonds may be left out.", "A shallow level's depth isn't the hybrid's own, since the model takes its mass and permittivity from the study in r²SCAN."], "caution": "Some of these results are doubtful; see the notes after them.", "structure": {"origin_choice": 2, "cell": {"a": 4.05, "c": 7.562}, "sites": [["La", "2c", 0.25, 0.25, 0.1633], ["Au", "2c", 0.25, 0.25, 0.587], ["O", "2a", 0.75, 0.25, 0]], "relaxed_in": "r²SCAN", "starting_structure": "a calculated one, made by putting other elements into a structure from the Materials Project or the Crystallography Open Database and relaxing it with the learned potential PET-OMat"}, "values": {"host_band_gap_eV": 0.36, "stable_charges": [1, 0], "transition_levels": [{"charges": "+1/0", "above_valence_band_eV": 0.36, "below_conduction_band_eV": 0.0, "kind": "shallow donor"}]}, "ground_state": {"method": "r²SCAN", "program": "our DFT code", "energy_above_hull_meV_per_atom": 0, "magnetic_order": "none"}, "notes_on_the_results": {"notes": ["The perfect crystal gains by a distortion that a defect or a carrier set off in another calculation, so it is probably unstable at 0 K, and these numbers are for the undistorted form.", "VASP then ran DD-RSH-CAM on two of the defect's structures and on the perfect cell, with the atoms held. Those are the states that were stable in r²SCAN or might become so, and the hybrid hasn't tested any other charge. The valence-band top is the perfect cell's highest level, moved by r²SCAN's step from its k-point to the true top, and the gap of 0.4 eV is DD-RSH-CAM's by our DFT code. These values leave out spin–orbit coupling, which narrows the ground state's gap by 0.04 eV. DD-RSH-CAM's share of exact exchange falls from 100% at short range to 8% at long range, which is the inverse of the crystal's electronic permittivity, and is half way between at 0.4 Å. Where a band edge is made of d levels whose shell isn't full, DD-RSH-CAM's gap can be far too wide: by 1 to 3 eV in the monoxides from MnO to NiO (Liu et al., 2020, J. Phys.: Condens. Matter 32, 015502). In our tests it is 0.7 eV too wide in TiO₂, whose shell is empty, and in LiCoO₂, whose cobalt has no moment, it is 6.5 eV where HSE06 gives 4.2.", "As the Fermi level rises through the gap, the defect's charge goes from +1 to 0. (+1/0) is shallow: no deeper state of its electron was found, and a hydrogen-like model with a calculated band mass of 0.38 free-electron masses binds it by under 0.01 eV. No negative state was found to be stable in the gap.", "Counting from the valence-band top, the study from r²SCAN's energies, in HSE06's gap of 0.4 eV, has (+1/0) shallow, under 0.01 eV from the conduction-band bottom by a hydrogen-like model.", "At a charge of +1, it has 4 La at 2.69 Å and 4 O at 2.86 Å, where O had 4 La at 2.37 Å and 4 O at 2.86 Å.", "In DD-RSH-CAM some of the charge is in a band at a charge of 0, so that state is left out.", "Much of the conduction-band bottom lies on La, whose 4f levels r²SCAN misplaces, so the defect's levels are less sure than usual. At a charge of −1 the extra electrons spread widely from each of the search's usual starting structures that settled in PBEsol, whose conduction band lies too low. So four distorted starting structures were relaxed again at a k-point where that band lies 0.60 eV higher. None gave a settled structure with those electrons localised in the gap. A DX centre isn't ruled out.", "These further numbers aren't settled. A state at a charge of 0 isn't counted, since some of the charge is in a band. If it is counted, then by DD-RSH-CAM's own states, at +1 and 0, (+1/0) lies 0.40 eV inside the conduction band. The energy of so spread an electron depends on the cell. At its one k-point, the perfect crystal's lowest empty level lies 0.61 eV above the conduction-band bottom, and the electron gains up to 0.15 eV by exchange with itself.", "The remaining notes are on the crystal's structure and ground state.", "In r²SCAN, a gap as narrow as this crystal's is often half the real one, or less."]}, "run_times": {"this_property": ["Our DFT code, r²SCAN DFPT permittivity and Born charges with their ground state (6 atoms, 192 k-points, 1,183-point k-mesh for the density and further k-points of its own for the field's response): 73 s on 4 vCPUs (AMD EPYC).", "Our DFT code, RPA@r²SCAN dielectric matrix at one q-point with its ground state (6 atoms, 4 k-points, 1,113 empty bands, 150 eV screening cutoff): 13 s on 16 vCPUs (AMD EPYC).", "Our DFT code, DD-RSH-CAM single point (6 atoms, 128 k-points): 46 s on 16 vCPUs (AMD EPYC).", "Our DFT code, DD-RSH-CAM's screened stand-in single point with band energies (6 atoms, 128 k-points, bands at 3 k-points): 54 s on 16 vCPUs (AMD EPYC).", "Our DFT code, r²SCAN single point (6 atoms, 64 k-points): 5 s on 4 vCPUs (Intel Xeon 6975P-C).", "Our DFT code, HSE06 single point with band energies (6 atoms, 128 k-points, bands at 3 k-points): 47 s on 16 vCPUs (AMD EPYC).", "Our DFT code, r²SCAN single point with band energies (6 atoms, 144 k-points, bands at 4 k-points): 7 s on 4 vCPUs (AMD EPYC).", "Our DFT code, r²SCAN DFPT Γ-point phonons, permittivity and Born charges with their ground state (6 atoms, 192 k-points, 1,183-point k-mesh for the density and further k-points of its own for the field's response): 78 s on 4 vCPUs (Intel Xeon 6975P-C).", "pydefect, finite-size charge corrections, 10 runs: 2 s each on 4 vCPUs, summing to 20 s.", "Its runs, timed or not, include those on the perfect crystal, and the semilocal search for the defect's structures."]}}